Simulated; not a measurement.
{"formula": "LiCdSBr", "space_group": "P3m1", "property": "spin–orbit splittings at the band edges", "method": {"name": "r²SCAN with spin–orbit coupling", "program": "dft", "known_error": "In our tests on 11 semiconductors with no atom heavier than tellurium, r²SCAN's split-off energies were typically 5% under the measured ones (in Carrier and Wei, arXiv:cond-mat/0403409), while its gaps are usually too narrow, and its spin splittings have had only one test against measurement (Sakano et al., arXiv:1205.3005)."}, "notes": ["The bands, and so the gap, were made self-consistent with spin–orbit coupling, with no atom moved.", "The remaining notes are on the crystal's structure and ground state.", "The gap in r²SCAN+rVV10 is typically 20 to 30% too narrow, by our tests."], "structure": {"cell": {"a": 4.164, "c": 6.669}, "sites": [["Li", "1a", 0, 0, 0], ["Cd", "1b", "1/3", "2/3", 0.4567], ["S", "1a", 0, 0, 0.3583], ["Br", "1b", "1/3", "2/3", 0.8738]], "relaxed_in": "r²SCAN+rVV10", "starting_structure": "a calculated one from the Alexandria database"}, "values": {"r²SCAN_gap_without_the_coupling_eV": 2.39, "r²SCAN_gap_with_the_coupling_eV": 2.37, "valence_top_at": "Γ", "conduction_bottom_at": "Γ", "valence_spin_splitting_meV": 0, "valence_spin_splitting_coefficient_α_eV_Å": "under 0.05", "conduction_spin_splitting_meV": 0, "conduction_spin_splitting_coefficient_α_eV_Å": "under 0.05"}, "ground_state": {"method": "r²SCAN+rVV10", "program": "dft", "energy_above_hull_meV_per_atom": 54, "magnetic_order": "none"}, "notes_on_the_results": {"notes": ["Without the coupling, neither edge is a threefold level that lies clear of the other bands, so no split-off energy is given.", "Spins at the valence edge: the band's two branches lie within 1 meV of each other. Near Γ they have no splitting that is linear in k, or one with a coefficient under 0.05 eV Å. The fit gives about 0.008, which is too small to be resolved here.", "Spins at the conduction edge: the band's two branches lie within 1 meV of each other. Near Γ they have no splitting that is linear in k, or one with a coefficient under 0.05 eV Å. The fit gives about 0.008, which is too small to be resolved here."]}, "run_times": {"this_property": ["r²SCAN single point, 2 runs (4 atoms): 7 s (144 k-points) and 8 s (450 k-points) on 4 vCPUs (Intel Xeon).", "r²SCAN single point with band energies, 2 runs (4 atoms, 144 k-points): 6 s (bands at 4 k-points) and 10 s (bands at 82 k-points) on 4 vCPUs (Intel Xeon).", "r²SCAN+SOC single point with band energies (4 atoms, 144 k-points, with a search for the band edges over many further k-points): 4 s on 16 vCPUs (Intel Xeon).", "Together these used 3.1 vCPU-minutes."]}}